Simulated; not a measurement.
{"formula": "MoO3", "space_group": "Pnma", "property": "Raman spectrum", "method": {"name": "harmonic modes at Γ, from force constants by displacements in r²SCAN+rVV10, and Born charges and Raman tensors by perturbation theory in r²SCAN, with Placzek's formula for a powder's areas at 532 nm and 300 K, off resonance", "program": "The DFT code, with our own scripts for the modes, their symmetries and their areas", "known_error": "In our tests on 40 insulators, half of 110 measured Raman lines were met within 1.4%, and nine in ten within 7%; the line of largest area was the one that is measured strongest in 8 of 10 crystals (whose spectra we took from memory), and no efficiency was set against a measured one."}, "notes": ["Strongest means of largest area. Widths aren't calculated, and a narrow line may stand taller.", "The remaining notes are on the crystal's structure and ground state.", "A real form can lie above another if it is made at high pressure or temperature. DFT can also misrank two forms, as r²SCAN puts rutile above anatase, and hcp Co above bcc.", "The gap in r²SCAN+rVV10 is typically 20 to 30% too narrow, by our tests."], "caution": "The crystal's structure or ground state is in some doubt; see the notes after the results.", "values": {"lines_allowed_by_symmetry": 24, "strongest_line_cm-1": 786, "strongest_line_percent_of_area": 48, "strongest_line_efficiency_1e-9_per_cm_per_sr": 4100, "total_efficiency_1e-9_per_cm_per_sr": 8600, "lines": [{"frequency_cm-1": 108, "symmetry": "B3g", "area_percent_of_strongest": 7, "kinetic_energy_and_motion": "Mo 74%, O 26%"}, {"frequency_cm-1": 151, "symmetry": "Ag", "area_percent_of_strongest": 9, "kinetic_energy_and_motion": "Mo 70%, O 30%"}, {"frequency_cm-1": 273, "symmetry": "B3g", "area_percent_of_strongest": 16, "kinetic_energy_and_motion": "O 86%"}, {"frequency_cm-1": 294, "symmetry": "B1g", "area_percent_of_strongest": 12, "kinetic_energy_and_motion": "O 90%"}, {"frequency_cm-1": 334, "symmetry": "Ag", "area_percent_of_strongest": 10, "kinetic_energy_and_motion": "O 85%"}, {"frequency_cm-1": 644, "symmetry": "B1g", "area_percent_of_strongest": 9, "kinetic_energy_and_motion": "O 98%; stretches Mo–O"}, {"frequency_cm-1": 786, "symmetry": "Ag", "area_percent_of_strongest": 100, "kinetic_energy_and_motion": "O 90%; stretches Mo–O"}, {"frequency_cm-1": 1047, "symmetry": "Ag", "area_percent_of_strongest": 18, "kinetic_energy_and_motion": "O 85%; stretches Mo–O"}, {"frequency_cm-1": 1058, "symmetry": "B2g", "area_percent_of_strongest": "<1", "kinetic_energy_and_motion": "O 85%; stretches Mo–O"}], "other_lines_cm-1": [78, 98, 126, 145, 205, 221, 251, 260, 338, 354, 374], "optical_modes_by_where_symmetry_allows_them": {"Raman": "8Ag + 4B1g + 8B2g + 4B3g", "infrared": "7B1u + 3B2u + 7B3u", "neither Raman nor infrared": "4Au"}, "mean_electronic_permittivity": 5.06}, "measured": ["The measured highest Raman-active phonon that isn't an LO mode is 996 cm⁻¹, by Raman spectroscopy, on flakes (Sakib et al., arXiv:2309.05574, 2023).", "A measured frequency includes anharmonicity, which a harmonic one leaves out, and a mode that the measurement doesn't see can lie higher.", "Measured: electronic permittivity 5.31.", "Measured: electronic permittivity 5 (300 K, average over directions)."], "structure": {"cell": {"a": 13.766, "b": 3.677, "c": 3.907}, "sites": [["Mo", "4c", 0.105, 0.25, 0.0779], ["O", "4c", 0.0889, 0.25, 0.5205], ["O", "4c", 0.2256, 0.25, 0.0345], ["O", "4c", 0.4338, 0.25, 0.4999]], "relaxed_in": "r²SCAN+rVV10", "starting_structure": "a measured one from the Crystallography Open Database"}, "ground_state": {"method": "r²SCAN+rVV10", "program": "dft", "energy_above_hull_meV_per_atom": 24, "magnetic_order": "none"}, "notes_on_the_results": {"notes": ["Of the 24 lines, 9 are described in full, and 4 of the highest aren't listed at all. What is described has about 87% of the area, and takes in the 8 strongest.", "This crystal's measured lines, matched by symmetry and order, are as quoted by Ratnaparkhe et al. (arXiv:2103.00043).", "A separate calculation of its harmonic spectrum, by frozen waves, found no imaginary mode at its own wavevectors.", "The remaining notes are on the crystal's structure and ground state.", "The crystal lies 24 meV per atom above another structure of this formula, in space group P2_1/c."]}, "run_times": {"this_property": ["r²SCAN+rVV10 finite-difference Γ-point phonons with their ground state (16 atoms, 50 k-points): 2.6 min on 16 vCPUs (AMD EPYC).", "r²SCAN DFPT permittivity and Born charges with their ground state (16 atoms, 50 k-points, 144-point k-mesh for the field's response in a reduced basis): 2.3 min on 16 vCPUs (AMD EPYC).", "r²SCAN DFPT Raman tensors and χ⁽²⁾ with their ground state (16 atoms, 40 k-points, 480-point k-mesh for the field's response in a reduced basis): 43 min on 16 vCPUs (AMD EPYC).", "Together these used 13 vCPU-hours."]}}